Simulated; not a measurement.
{"property": "adsorption energy", "adsorbate": "tBuNH2", "adsorbate_name": "tert-butylamine", "adsorbate_formula": "C4H11N", "surface": "bare cubic TaN(100), distorted", "series": ["Adsorption of ammonia and the primary amines, RNH2, on bare cubic TaN(100), distorted, changing the group R"], "definition": "The energy of the slab with one adsorbate, less those of the relaxed clean slab and the free adsorbate, so that a negative one means binding. It has no zero-point, thermal or spin–orbit term.", "method": "Plane-wave PAW DFT, with a dipole correction and Gaussian smearing of 0.2 eV, extrapolated to none. r²SCAN+rVV10 relaxed the slabs at a cutoff of 570 eV with a Γ-centred 3×3 mesh. rev-vdW-DF2 and vdW-DF2 each relaxed the lowest structure and its references again, with no search of its own (so a looser form may be lower in it) and with the slab scaled to its own lattice, at 510 eV (570 for vdW-DF2). The free adsorbate is in a box, at Γ with 0.01 eV of smearing, relaxed from a conformer that the learned potential OrbMol chose. The DFT code's cutoffs are the middle of a smooth edge, and its single points have its search for lower electronic states. The slab's runs have no spin.", "slab": "The slab was cut from the bulk crystal, with 3 atomic layers. The lowest is held at the bulk's places. The best arrangements from annealing with the learned potential PET-MAD-S were at most 0.01 eV lower in DFT. Its cell has 48 Ta and 48 N, and one adsorbate on one side, which is 0.65 per nm².", "search": "The learned potential PET-MAD with D3 and another learned potential proposed poses from 240 starts and 48 further moves. DFT took a few steps in 10 trials, and went on to relax 4. The search was for the whole molecule, and didn't look for its reactions, whose products may lie much lower. Starts were put in contact, so a barrier may lie between the gas and a structure here.", "known_errors": "Against 5 measured energies of small molecules on RuO₂, IrO₂ and TiN, r²SCAN+rVV10 failed our check. It missed them by 0.47 eV on average (41% of their mean), mostly binding too strongly. The other methods' errors in the energies were 31% in rev-vdW-DF2, 17% in vdW-DF2 and 36% in RPBE. Against the RPA on its own structures, on Cu, Ru, Mo and TiN, r²SCAN+rVV10 bound molecules more strongly by 0.42 eV on average (44%, in 38 cases), and atoms and radicals by 0.45 eV (12%, in 17). rev-vdW-DF2 did so by 21% and 13%. In 70 random cases, two searches that were at least as thorough as this one differed by over 0.05 eV in five (by up to 1.2 eV, or about 50%), and in a sixth only one of them found a minimum with the molecule whole. So a lower structure is missed in a few per cent or more. In 25 cases, 1.3 to 2 times the area moved the energy by 0.02 eV on average (1%), and 0.19 at most. On ten metallic faces two more held layers moved CO's and O's energies by 0.06 eV on average (2%), and by 0.13 at most. ", "notes": ["Real cubic TaN has vacancies. This perfect, thin slab distorts, which lifts one top N in four and lowers the energy by about 0.17 eV for each top Ta. That pattern is this cell's, not a measured one, and an adsorbate can change it.", "The energies here count from a higher, metastable form."], "adsorption_energy_eV": {"r²SCAN+rVV10": -1.66, "rev-vdW-DF2": -1.48, "vdW-DF2": -1.26}, "agreement": "The 3 functionals agree on the sign. They span 0.40 eV, or 24% of r²SCAN+rVV10's value.", "log10_of_the_desorption_rate_per_s": {"about": "Only an estimate, which takes the binding energy for the barrier. Its prefactor of 1e16 per second is assumed, and could be off by two or three powers of ten. Each 0.1 eV of error in the energy is about another, and r²SCAN+rVV10 mostly binds too strongly, so the true rate is probably higher, and may lie outside the range. A reaction may come first.", "150 °C": {"r²SCAN+rVV10": -4, "range_over_the_functionals": [-4, 1]}, "300 °C": {"r²SCAN+rVV10": 1, "range_over_the_functionals": [1, 5]}}, "in_r²SCAN+rVV10": {"geometry": {"about": "A bond here is a distance within 0.4 Å of the sum of two covalent radii, or 0.3 Å with H.", "binding": "Its N is bonded to 1 Ta of the surface.", "bonds_to_the_surface": {"adsorbate N (which had bonds to 1 C and 2 H) to surface Ta (which had 5 N among its neighbours)": {"ang": [2.31], "bond_index_ICOBI": [0.41]}}, "height_of_its_lowest_N_over_the_outermost_N_ang": 1.67, "its_most_changed_bonds_free_and_adsorbed_ang": {"C–N": [[1.473, 1.501]]}, "angles_free_and_adsorbed_deg": {"at its bonded N": [[106.1, 109.6, 109.6], [105.1, 107.4, 107.4]]}, "largest_move_in_the_slab_but_for_H_ang": {"Ta": 0.1}, "shortest_distance_to_its_periodic_images_ang": 8.63}, "parts_of_the_energy_eV": {"straining_the_slab": 0.13, "straining_the_adsorbate": 0.07, "joining_the_two_in_those_shapes": -1.86}, "rVV10's_term_within_the_whole_eV": -0.48, "bader_charges_e": {"net_on_the_adsorbate's_atoms": 0.02, "at_its_closest_bonds_before_and_after": {"adsorbate N (which had bonds to 1 C and 2 H)": [-1.03, -1.09], "surface Ta (which had 5 N among its neighbours)": [1.81, 1.93]}}, "dipole_of_the_free_adsorbate_debye": 1.21, "work_function_clean_and_covered_eV": [3.35, 2.67], "d_band_centre_of_the_clean_site_from_the_fermi_level_eV": {"Ta": 0.54}, "other_relaxed_structures": [{"binding": "Its N is bonded to 1 Ta of the surface.", "closest_bonds": ["adsorbate N (which had bonds to 1 C and 2 H) to surface Ta (which had 5 N among its neighbours), 2.31 Å"], "energy_from_the_same_zero_eV": -1.63}], "structure": {"about": "In Å, from the slab's nearest atom, with z along the outward normal.", "cell_ang": [[12.409, 0.0, 0.0], [0.0, 12.409, 0.0], [0.0, 0.0, 26.0]], "adsorbate": ["C -2.33 0.00 3.10", "C -0.87 0.34 3.37", "C -0.65 1.85 3.39", "C -0.43 -0.26 4.71", "N -0.01 -0.26 2.29", "H -2.69 0.58 2.24", "H -2.47 -1.07 2.92", "H -2.95 0.29 3.95", "H -1.22 2.30 4.21", "H 0.40 2.10 3.51", "H -1.01 2.30 2.46", "H -0.58 -1.35 4.71", "H -1.02 0.15 5.53", "H 0.62 -0.05 4.91", "H 0.96 -0.03 2.51", "H -0.07 -1.27 2.39"], "nearest_atoms_of_the_slab": ["Ta 0.00 0.00 0.00", "Ta -3.29 -0.13 -0.08", "N 1.50 1.52 0.55", "N -1.65 1.53 0.05", "N 1.54 -1.61 0.25", "N -1.59 -1.62 0.08", "Ta 0.07 3.01 -0.08", "N -4.74 1.52 0.24", "Ta 0.07 -3.26 -0.06", "N -4.70 -1.60 0.65", "Ta 2.94 0.07 -0.05", "N -1.57 4.61 0.08", "Ta -3.28 3.16 -0.07", "Ta -3.29 -3.06 -0.07"]}}, "as_the_other_functionals_relaxed_it": {"rev-vdW-DF2": {"lattice_longer_by_percent": 0.4, "bond_from_its_N_to_Ta_ang": 2.32}, "vdW-DF2": {"lattice_longer_by_percent": 2.9, "bond_from_its_N_to_Ta_ang": 2.4, "note": "Relaxed again without the adsorbate, its slab ended 0.05 eV below its first form in this functional, and its energies count from that lower one."}}, "orbital_levels_from_the_vacuum_eV": {"about": "An empty level within 1.2 eV of the vacuum is left out.", "r²SCAN+rVV10": {"free_adsorbate": {"highest_filled": -5.71}}}, "runs_below": "They are those on the slab with its adsorbate, and any that ran out of memory. The references' had like inputs, and are left out with their warnings. The first steps were stopped after six on purpose, which the DFT code can call a failure.", "run_times": ["run in the DFT code that needed more memory, 14 runs: 126 to 558 s each on 8 vCPUs (AMD EPYC, Intel Xeon).", "relaxations with a learned potential, and not DFT (112 atoms): 37 s on one shared H100.", "search for poses with the learned potential PET-MAD-S 1.6.0 and D3 (112 atoms): 1,143 s on 16 vCPUs (AMD EPYC).", "r²SCAN+rVV10 first steps from several poses in the DFT code, 3 runs (112 atoms): 1,007 to 2,984 s each on 16 vCPUs (AMD EPYC, Intel Xeon).", "r²SCAN+rVV10 relaxation, 4 runs (112 atoms): 767 to 3,198 s each on 16 vCPUs (AMD EPYC, Intel Xeon).", "r²SCAN+rVV10 single point, 3 runs (112 atoms): 488 to 1,470 s each on 16 vCPUs (AMD EPYC, Intel Xeon).", "rev-vdW-DF2 relaxation (112 atoms): 1,684 s on 16 vCPUs (Intel Xeon).", "rev-vdW-DF2 single point (112 atoms): 452 s on 16 vCPUs (Intel Xeon).", "vdW-DF2 relaxation (112 atoms): 3,979 s on 16 vCPUs (Intel Xeon).", "vdW-DF2 single point (112 atoms): 186 s on 16 vCPUs (AMD EPYC)."]}